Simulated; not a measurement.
{"property": "capture of carriers at a defect's level", "host": "rock-salt MgO", "formula": "MgO", "space_group": "Fm-3m", "defect": "Rh on a site of Mg", "symbol": "Rh_Mg", "level": "(0/-1)", "series": ["Capture at the levels of Rh_Mg in rock-salt MgO", "Capture at the (0/-1) level of Rh_Mg in rock-salt MgO, alone and with a neighbouring defect", "Capture at the (0/-1) level of defects on a site of Mg in rock-salt MgO", "Capture at the (0/-1) level of Rh on a cation's site, in several hosts"], "method": "Every value is calculated by DFT, and not measured, in our plane-wave PAW DFT code. Each is under its method's name: the screened hybrid HSE06; DD-r²SCAN, which is r²SCAN with a share of 1/ε∞ = 0.333 of unscreened exact exchange; the middle-range hybrid HISS; or plain r²SCAN, whose gap is too narrow. The cell has 160 sites, on r²SCAN's lattice, with one mean-value k-point and smooth cutoffs centred on 510 eV (HSE06 and HISS) and 540 eV (DD-r²SCAN and r²SCAN). Each charge's start came from a search of many sites, shapes and spins in r²SCAN and HSE06. HSE06 relaxed those starts. To find two states that a downhill path joins, one charge's structure is then given the other charge and relaxed. Each method relaxed both states at those spins, and followed each along the line through the minima, with closed shells kept unpolarised. Lower electronic states were searched for at both minima's structures, and not at the other points. The points take a looser SCF tolerance than the default, which moved a test's energy by under 0.2 meV. Where the carrier leaves its orbital on the defect, the difference of the two curves is extended as a straight line. Levels have Kumagai and Oba's correction (Phys. Rev. B 89, 195205), and count from that method's own band edges. The ions beyond the cell are added, as a second vibration that a point charge displaces, to the relaxation energies, Huang–Rhys factors, light, barriers and cross-sections. Cross-sections follow Alkauskas, Yan and Van de Walle (Phys. Rev. B 90, 075202), on each method's anharmonic curves. All take HSE06's electron–phonon coupling with the bands within 26 meV of the edge, uncorrected for the cell's charge, and a point charge's Sommerfeld factor at HSE06's harmonic mean mass. That analysis is by our own code. There is no spin–orbit coupling, dispersion term, vibrational entropy or narrowing of the gap by vibrations.", "lab_check": {"result": "This kind missed most of the marks that were set before it was compared with measurements. Only its levels passed. The figures are HSE06's, mostly for Si, Ge and GaN, and no gate oxide or silicon nitride was checked.", "levels": "Passed in HSE06 and DD-r²SCAN, and missed in the other two. 55 of 57 were found, and missed by 0.13 eV on average (10% of the gap), and by up to 0.67. DD-r²SCAN's missed by 0.13, HISS's by 0.18 and r²SCAN's by 0.28. Differences within a host missed by 0.14 eV, which is 90% of their mean size, though those over 0.2 eV had the right sign in 93% of pairs. The only three in oxides (Ga₂O₃ and ZnO) were all about 0.4 eV too shallow (34 to 71% of their depth). HSE06's gaps of GaN and AlN are 8% too narrow, and the other hybrids' 5 to 16% too wide. Oxides' gaps may be further off.", "relaxation_energies": "Missed. 20 were too large by 0.17 eV on average (53% of the measured mean), as an offset and not a factor, and the other hybrids' were larger still. In GaN about 0.07 eV of that comes from how the measured ones are defined. Changes within a host were good to 28%, and those over 0.1 eV had the right sign in 96% of pairs. Ten phonon energies were 37% too low, largely as they leave out the ions beyond the cell.", "light": "Missed. All 16 energies were too low, by 0.45 eV on average (17%; DD-r²SCAN's missed by 12% and HISS's by 11%) and by up to 1.3 in ZnO, though changes over 0.2 eV within a host all had the right sign. Ten widths in GaN were within 11% on average, but their order was unreliable.", "cross_sections": "Missed badly. 30 of 44 got a value. The 16 that release under three times their relaxation energy were off by a median factor of 10, and by up to 10⁵. The other 14 were off by a median factor of about 6,000, and by up to 10¹⁰ or more, nearly all too low, as were all 7 at attractive centres.", "barriers": "Missed. The cross-sections' own had a value for only 11, which missed by 0.02 eV on average, or as much as their size. Of the 16 classical barriers on the curves, 8 were under 0.1 eV, and the rest were 0.12 to 2.3 eV. So a high barrier or a small cross-section here doesn't show that the real capture is slow."}, "known_error": "A random sample, of 69 levels of 25 defects, was repeated in HSE06 in a cell about twice as large, at one k-point. In gaps over 2 eV the levels moved by 0.3% of the gap on average, the relaxation energies by 1.5% of their mean and the barriers by 5% of theirs. In narrower gaps those were 1.3%, 7% and 27%, the last mostly in a few cases. Cross-sections typically moved under twofold, but at worst by over 10⁵ (in Ge). By the later, fuller set of those repeats, about one in nine distances between the minima, and one in seven Huang–Rhys factors, moved by 10% or more. Searching 26 crossings in all coordinates changed their barriers by about 20% of their mean, and lowered 5 by over 0.1 eV. In a small cell, VASP's HSE06 repeated 172 sums of the two relaxation energies to 0.3% of their mean in the wider gaps, and to 0.5% in the narrower. In one more it ended in another electronic state, and was 55% higher. A barrier that rests on an extended curve is rough. Searching 47 defects again, with three times the random moves, found a state that was over 0.1 eV lower at 5 of their 154 stable charges (3%), all in oxides.", "definitions": "Q is the mass-weighted distance along the straight line from the higher charge's minimum (x = 0) to the lower's (x = 1). A charge's relaxation energy is its energy at the other's structure above its own minimum. Its phonon energy is from the cell's curvature along Q about that minimum, and its Huang–Rhys factor counts the phonons in its relaxation. A barrier on the curves is the least classical energy at which the two states meet, with the carrier at its band's edge. Tunnelling or a crossing off the line can make a real activation energy far lower, and a repulsive centre's field adds to it. Marcus's is (released − λ)²/4λ, for the mean relaxation energy λ, where the two are within twofold. A capture is inverted if it releases more than the final charge's relaxation energy. Light's energies are vertical ones, between the level and that band's edge. They're given where they lie in the gap and both charges keep the carrier on the defect, and don't show that it glows. A width is at half height, for a Gaussian. It takes one vibration along the line for all those in the cell, and so is narrower than they would give wherever soft and stiff ones both take part. A cross-section is for direct capture by many phonons alone, into one final structure, and is the coefficient over √(3kT/m), with the density-of-states mass. It leaves out capture through excited or hydrogen-like states, other vibrations, Auger capture and light, so a real one can be far larger. The carrier is taken to be in its band, though many oxides trap holes by themselves. A host's atom between the sites, with an empty site beside it, has sometimes just swung aside by about 1 Å, with its bonds whole. A small v is a vacancy.", "notes_with_values_in_HSE06_unless_they_name_another_method": ["Some of these results are doubtful; see the notes after them."], "band_gap_eV": {"HSE06": 6.54, "DD-r²SCAN": 8.62, "HISS": 7.81, "r²SCAN": 5.69}, "level_above_valence_band_eV": {"HSE06": 4.44, "DD-r²SCAN": 5.3, "HISS": 5.05, "r²SCAN": 3.68}, "distance_between_the_minima_u½Å": {"HSE06": 1.58, "DD-r²SCAN": 1.61, "HISS": 1.6, "r²SCAN": 1.53}, "longest_move_of_an_atom_Å": {"HSE06": 0.16, "DD-r²SCAN": 0.16, "HISS": 0.16, "r²SCAN": 0.15}, "part_of_each_relaxation_energy_from_ions_beyond_the_cell_eV": 0.42, "states": [{"charge": 0, "net_spin_μB": 1, "structure_in_HSE06": "One Rh lies on a 6-fold site of Mg, with 6 O at 2.12 to 2.28 Å.", "relaxation_energy_eV": {"HSE06": 1.52, "DD-r²SCAN": 1.61, "HISS": 1.63, "r²SCAN": 1.42}, "phonon_energy_meV": {"HSE06": 63, "DD-r²SCAN": 65, "HISS": 65, "r²SCAN": 63}, "Huang_Rhys_factor": {"HSE06": 22.0, "DD-r²SCAN": 23.0, "HISS": 23.0, "r²SCAN": 21.0}}, {"charge": -1, "net_spin_μB": 2, "structure_in_HSE06": "One Rh lies on a 6-fold site of Mg, with 6 O at 2.28 Å and 6 Mg at 2.95 Å. Only an atom's twelve nearest neighbours are counted, and others may be as near as the last.", "relaxation_energy_eV": {"HSE06": 1.64, "DD-r²SCAN": 1.75, "HISS": 1.76, "r²SCAN": 1.55}, "phonon_energy_meV": {"HSE06": 63, "DD-r²SCAN": 65, "HISS": 65, "r²SCAN": 63}, "Huang_Rhys_factor": {"HSE06": 24.0, "DD-r²SCAN": 25.0, "HISS": 25.0, "r²SCAN": 23.0}}], "electron_capture": {"reaction": "Rh_Mg(0) + e⁻ → Rh_Mg(-1)", "centre": "neutral", "energy_released_eV": {"HSE06": 2.1, "DD-r²SCAN": 3.32, "HISS": 2.76, "r²SCAN": 2.01}, "barrier_on_the_curves_eV": {"HSE06": 0.03, "r²SCAN": 0.03}, "Marcus's_barrier_eV": {"HSE06": 0.04, "DD-r²SCAN": 0.4, "HISS": 0.17, "r²SCAN": 0.05}, "emitted_light_eV": {"HSE06": 0.46, "DD-r²SCAN": 1.57, "HISS": 1.01, "r²SCAN": 0.46}, "its_width_at_0_K_eV": {"DD-r²SCAN": 0.85}, "absorbed_light_that_frees_the_carrier_eV": {"HSE06": 3.62, "DD-r²SCAN": 4.94, "HISS": 4.39, "r²SCAN": 3.43}, "doubts_on_the_cross_section": "In HSE06 and r²SCAN the curves cross close to the minimum at which the coupling was taken, where a coupling that is linear in the move vanishes, so the cross-section may be off tenfold or more, mostly by being too small. With the coupling at Rh_Mg(-1) instead, HSE06 gives 4.3e-15 cm², though that coupling may be another orbital's.", "direct_multiphonon_cross_section_at_300_K_cm²": {"HSE06": 5.6e-19, "DD-r²SCAN": 8.2e-21, "HISS": 1.8e-19, "r²SCAN": 6e-19}, "its_range_among_the_hybrids_in_decades": 1.8, "in_HSE06": {"coupling_eV_per_u½Å": 0.0055, "coupling_taken_at": "Rh_Mg(0)", "Sommerfeld_factor_at_300_K": 1.0, "coefficient_at_300_K_cm³_per_s": 1.1e-11, "cross_section_cm²": {"150 K": 7.2e-19, "450 K": 5.1e-19}, "its_activation_energy_near_300_K_eV": -0.01}}, "hole_capture": {"reaction": "Rh_Mg(-1) + h⁺ → Rh_Mg(0)", "centre": "attractive", "energy_released_eV": {"HSE06": 4.44, "DD-r²SCAN": 5.3, "HISS": 5.05, "r²SCAN": 3.68}, "barrier_rests_on_an_extended_curve_in": "HSE06, DD-r²SCAN, HISS and r²SCAN", "Marcus's_barrier_eV": {"HSE06": 1.29, "DD-r²SCAN": 1.94, "HISS": 1.66, "r²SCAN": 0.82}, "emitted_light_eV": {"HSE06": 2.92, "DD-r²SCAN": 3.68, "HISS": 3.42, "r²SCAN": 2.26}, "its_width_at_0_K_eV": {"r²SCAN": 0.68}, "absorbed_light_that_frees_the_carrier_eV": {"HSE06": 6.08, "DD-r²SCAN": 7.05, "HISS": 6.81, "r²SCAN": 5.23}, "doubts_on_the_cross_section": "The coupling along the line is very weak, as it is where symmetry forbids it, so other vibrations, or a band just past the edge, may carry the capture. An attractive centre often captures much faster through its hydrogen-like states.", "direct_multiphonon_cross_section_at_300_K_cm²": {"HSE06": "under 1e-24", "DD-r²SCAN": "under 1e-24", "HISS": "under 1e-24", "r²SCAN": "under 1e-24"}, "in_HSE06": {"coupling_eV_per_u½Å": 0.0001, "coupling_taken_at": "Rh_Mg(0)", "Sommerfeld_factor_at_300_K": 15.0}}, "agreement_between_methods": {"the_level_lies": {"in the gap's upper half": "HSE06, DD-r²SCAN, HISS and r²SCAN"}, "the_lower_barrier_on_the_curves_is": {"the electron's": "HSE06, DD-r²SCAN, HISS and r²SCAN"}, "the_electron's_capture_is": {"inverted": "HSE06, DD-r²SCAN, HISS and r²SCAN"}, "the_hole's_capture_is": {"inverted": "HSE06, DD-r²SCAN, HISS and r²SCAN"}, "range_of_λ_among_the_hybrids_as_percent_of_its_mean": 7}, "atoms_in_HSE06": {"orbital_that_takes_the_carrier": "By Löwdin's projections at x = 0.5 and one k-point, which can make like atoms differ, it has 66% on Rh1 (mostly d), 7% on O2 (mostly p), 7% on O1 (mostly p), 7% on O3 (mostly p) and 7% on O4 (mostly p), and 0% on the half of the atoms that is furthest from the defect.", "bonds_and_near_distances_that_change_most_Å_from_0_to_-1": ["O1–Rh1 2.120 → 2.280", "O2–Rh1 2.120 → 2.280", "O4–Rh1 2.122 → 2.279", "O3–Rh1 2.122 → 2.279", "O1–Mg1 2.095 → 1.968", "Mg2–O2 2.095 → 1.968"], "columns": "atom | place at x = 0, in Å from the defect's middle | move to x = 1, in Å | moments at x = 0 and 1, in μB | Bader charges likewise", "nearest_atoms": ["Rh1 | 0.00 0.00 0.00 | 0.00 0.00 0.00 | 0.76 1.60 | 0.90 0.44", "O1 | 0.00 -2.12 0.00 | 0.00 -0.16 0.00 | 0.01 0.06 | -1.59 -1.66", "O2 | 0.00 2.12 0.00 | 0.00 0.16 0.00 | 0.01 0.06 | -1.59 -1.66", "O3 | 0.00 0.00 2.12 | 0.00 0.00 0.16 | 0.01 0.06 | -1.59 -1.66", "O4 | 0.00 0.00 -2.12 | 0.00 0.00 -0.16 | 0.01 0.06 | -1.59 -1.66", "O5 | 2.28 0.00 0.00 | 0.00 0.00 0.00 | 0.09 0.06 | -1.65 -1.66", "O6 | -2.28 0.00 0.00 | 0.00 0.00 0.00 | 0.09 0.06 | -1.65 -1.66", "Mg1 | 0.00 -4.21 0.00 | 0.00 -0.03 0.00 | 0.00 0.01 | 1.74 1.74", "Mg2 | 0.00 4.21 0.00 | 0.00 0.03 0.00 | 0.00 0.01 | 1.74 1.74"]}, "curves_in_HSE06": {"columns": "x | Q in u½Å | the cell's energy in eV above its own minimum, of Rh_Mg(0) | of Rh_Mg(-1). Brackets mark a point that the curve leaves out, as one charge's electrons are changing their state there or before it, and a dash one that wasn't obtained.", "points": ["-1.36 | -2.16 | 2.623 | –", "-1.03 | -1.62 | 1.418 | –", "-0.69 | -1.09 | 0.615 | (3.246)", "-0.35 | -0.55 | 0.150 | 2.244", "0.00 | 0.00 | 0.000 | 1.223", "0.25 | 0.40 | 0.073 | 0.682", "0.50 | 0.79 | 0.287 | 0.301", "0.75 | 1.19 | 0.635 | 0.075", "1.00 | 1.58 | (1.104) | 0.000", "1.34 | 2.12 | (1.724) | 0.138", "1.71 | 2.71 | – | 0.600", "2.08 | 3.30 | – | 1.404", "2.47 | 3.91 | – | 2.608"]}, "host_crystal": {"primitive_cell_Å": ["2.1019 -2.1019 0.0000", "-2.1019 0.0000 -2.1019", "2.1019 2.1019 0.0000"], "supercell_matrix": [[1, 4, 5], [-1, -2, 3], [3, -2, -1]], "nearest_image_Å": 12.6, "means_over_directions_in_r²SCAN": {"optical_permittivity": 3.01, "static_permittivity": 9.8, "mean_longitudinal_optical_phonon_meV": 89}, "masses_of_one_band_and_valley_in_HSE06": {"electron": {"density_of_states": 0.36, "harmonic_mean": 0.36}, "hole": {"density_of_states": 2.3, "harmonic_mean": 0.86}}}, "notes_on_the_results": {"notes_with_values_in_HSE06_unless_they_name_another_method": ["In HSE06, DD-r²SCAN and HISS the carrier changes its orbital on the defect between the minima. The curves keep to one orbital, so barriers beyond that change are less sure."]}, "run_times": ["HSE06 relaxation and search for lower electronic states in our DFT code, 3 runs (160 atoms): 21 to 40 s each on one H100.", "HSE06 in our DFT code: both charges' relaxations, the points of both curves, and the searches for lower electronic states (160 atoms): 220 s on one H100.", "HSE06 relaxation of the perfect supercell, and band edges in the primitive cell, in our DFT code (160 atoms): 14 s on one H200.", "HSE06 electron–phonon couplings with the band edges in our DFT code (160 atoms): 142 s on one H100.", "DD-r²SCAN in our DFT code: both charges' relaxations, the points of both curves, and the searches for lower electronic states (160 atoms): 272 s on one H100.", "DD-r²SCAN relaxation of the perfect supercell, and band edges in the primitive cell, in our DFT code (160 atoms): 20 s on one H200.", "HISS in our DFT code: both charges' relaxations, the points of both curves, and the searches for lower electronic states (160 atoms): 306 s on one H100.", "HISS relaxation of the perfect supercell, and band edges in the primitive cell, in our DFT code (160 atoms): 35 s on one H200.", "r²SCAN in our DFT code: both charges' relaxations, the points of both curves, and the searches for lower electronic states (160 atoms): 953 s on 32 vCPUs (AMD EPYC 9755).", "r²SCAN relaxation of the perfect supercell, and band edges in the primitive cell, in our DFT code (160 atoms): 13 s on 32 vCPUs (AMD EPYC)."]}